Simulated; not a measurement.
{"formula": "NbRh", "space_group": "Pmma", "property": "surface energy and work function", "of": {"face": "(0 0 1)", "termination": "Rh, with Nb at 0.55 Å beneath it as cut"}, "method": {"name": "r²SCAN on a slab", "program": "dft", "known_error": "In our r²SCAN tests, work functions were 0.2 eV too low on average and up to 0.7 (37 faces of 16 crystals), and five elements' mean surface energies within 21% of measurement; compounds' are untested."}, "notes": ["The surface stress is rough: in our test on one face of a metal, it went from 0.8 to 1.9 N/m with the mesh and the thickness.", "The cut breaks 31.1 Nb–Rh (2.78 Å) and 15.6 Rh–Rh (2.93 Å) bonds per nm², for the two new faces together.", "The slab is bare and stoichiometric. A learned potential (PET-OMat) chose its cut and starting positions, from which r²SCAN relaxed it, with its middle held. A reconstruction may have been missed, and no other thickness was tried.", "The remaining notes are on the crystal's structure and ground state.", "A real form can lie above another if it is made at high pressure or temperature. DFT can also misrank two forms, as r²SCAN puts rutile above anatase, and hcp Co above bcc."], "caution": "The crystal's structure or ground state is in some doubt; see the notes after the results.", "structure": {"cell": {"a": 4.563, "b": 2.816, "c": 4.894}, "sites": [["Nb", "2e", 0.25, 0, 0.1992], ["Rh", "2f", 0.25, 0.5, 0.6884]], "relaxed_in": "r²SCAN", "starting_structure": "a measured one from the Crystallography Open Database", "slab": {"atoms": 12, "thickness_A": 14.7, "surface_cell": {"a": 2.82, "b": 4.56, "gamma": 90.0}}}, "values": {"surface_energy_J_per_m2": 2.05, "work_function_eV": 4.65, "tensile_surface_stress_averaged_over_directions_N_per_m": 2.3, "outer_atoms_move_out_from_slab_middle_A": {"Rh": -0.08}}, "ground_state": {"method": "r²SCAN", "program": "dft", "energy_above_hull_meV_per_atom": 25, "magnetic_order": "none", "kind_of_order_is_decided_in_this_method": false}, "notes_on_the_results": {"notes": ["The remaining notes are on the crystal's structure and ground state.", "Another structure of this formula, a measured one (COD 2310202) in space group P4/mmm, lies 25 meV per atom below the crystal."]}, "run_times": {"this_property": ["The learned potential PET-OMat, first guess at the structure, which DFT may not use (4 atoms): 8 s on 4 vCPUs (AMD EPYC).", "The learned potential PET-OMat, screening and relaxations of candidate slabs, 3 runs (at most 112 atoms): from 24 s (1 face) to 1.7 min (12 faces) on 16 vCPUs (AMD EPYC), summing to 2.5 min.", "r²SCAN relaxation in a fixed cell, 3 runs (cell with vacuum): from 8 s (12 atoms, 104 k-points, 4 steps) to 27 s (20 atoms, 78 k-points, 6 steps) on 16 vCPUs (AMD EPYC), summing to 55 s.", "r²SCAN single point, 3 runs (cell with vacuum): from 16 s (12 atoms, 240 k-points) to 22 s (20 atoms, 180 k-points) on 16 vCPUs (AMD EPYC), summing to 54 s.", "r²SCAN single point, 3 runs (4 atoms): from 19 s to 29 s (both of those: 3,600 k-points) on 4 vCPUs (AMD EPYC), summing to 68 s.", "Together these used 74 vCPU-minutes.", "These runs were for 3 cuts of its faces together."]}}